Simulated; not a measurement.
{"formula": "Bi2FeSnO6", "space_group": "P2_1/c", "property": "phonon spectrum", "method": {"name": "harmonic phonons by finite displacements in r²SCAN+U", "program": "The DFT code for the forces and phonopy 4.13 for the interpolation, with our own scripts for the force constants and sums", "known_error": "In our tests of r²SCAN on magnetic insulators, mostly with a U, the highest optical frequency at Γ, without any longitudinal shift, was typically 1% from the measured one and at worst 35% (17 crystals), and the entropy, which lacks the spins' part, up to 22% too low (4)."}, "notes": ["The force constants are from frozen waves at 8 distinct wavevectors, on a superlattice that is at least 11 Å across.", "The LO–TO splitting is from Born charges and ε∞ found by perturbation theory with PBEsol+U, on the crystal as relaxed in PBEsol+U, with a U of 3.5 eV on Fe, so the longitudinal modes and the highest frequency are less sure than the rest.", "The optical frequencies at Γ are without the shift of the longitudinal modes.", "The sums over the modes are given whether or not the crystal survives to each temperature, and leave out anharmonicity, thermal expansion and the spins' part.", "An instability between the calculated wavevectors could be missed, as could a weak one to a uniform strain.", "The Debye temperature is that of a Debye spectrum with the same mean frequency, and can lie far from the usual one, which rests on the sound waves.", "The dispersion's lines are in the reciprocal axes of the conventional cell, and run from Γ up to the wave that doubles the primitive cell. A point with * is interpolated, which is least sure for the lowest branches, and can make a real mode imaginary. At ζ = 0 the longitudinal modes have their shift for that direction.", "Wavevectors q are in the reciprocal axes of the conventional cell.", "The vibrations are calculated without spin–orbit coupling, which can shift them with such heavy atoms.", "The remaining notes are on the crystal's structure and ground state.", "In our tests on oxides, the gap in r²SCAN with a U missed measured ones by 0.5 eV on average, and was about as often too wide as too narrow.", "With spin–orbit coupling a gap in r²SCAN+U is usually too narrow, so it needn't be nearer the real one than the gap without.", "r²SCAN+U can choose the wrong magnetic order, or give one to a crystal that really has none."], "values": {"has_imaginary_modes": false, "highest_frequency_cm-1": 607, "optical_frequencies_at_gamma_cm-1": [52, 59, 68, 73, 77, 77, 79, 109, 110, 127, 131, 138, 139, 140, 146, 174, 174, 198, 203, 212, 212, 216, 226, 226, 236, 251, 252, 259, 259, 260, 269, 274, 287, 323, 325, 335, 343, 369, 380, 382, 394, 397, 398, 421, 441, 447, 450, 490, 491, 491, 516, 533, 541, 541, 543, 594, 595], "highest_longitudinal_frequency_at_gamma_cm-1": 597, "frequencies_at_zone_boundary_cm-1": {"q = (1/2, 0, 0)": [45, 46, 47, 66, 71, 77, 78, 80, 85, 86, 88, 91, 142, 142, 146, 159, 164, 168, 173, 177, 180, 182, 188, 191, 206, 216, 221, 223, 241, 242, 253, 260, 260, 265, 269, 273, 320, 322, 340, 362, 364, 392, 394, 407, 422, 424, 429, 459, 459, 462, 481, 488, 493, 526, 530, 537, 570, 590, 599, 602], "q = (0, 1/2, 0)": [46, 46, 51, 51, 70, 70, 80, 80, 90, 90, 102, 102, 124, 124, 155, 155, 164, 164, 168, 168, 182, 182, 193, 193, 211, 211, 221, 221, 232, 232, 251, 251, 291, 291, 293, 293, 331, 331, 362, 362, 374, 374, 393, 393, 412, 412, 442, 442, 449, 449, 497, 497, 506, 506, 536, 536, 575, 575, 601, 601], "q = (1/2, 0, 1/2)": [49, 49, 57, 57, 68, 68, 70, 70, 87, 87, 109, 109, 120, 120, 149, 149, 155, 155, 165, 165, 181, 181, 191, 191, 198, 198, 231, 231, 247, 247, 253, 253, 263, 263, 300, 300, 324, 324, 349, 349, 372, 372, 395, 395, 426, 426, 432, 432, 460, 460, 509, 509, 513, 513, 533, 533, 565, 565, 602, 602], "q = (0, 0, 1/2)": [51, 51, 54, 54, 62, 62, 81, 81, 97, 97, 102, 102, 133, 133, 137, 137, 166, 166, 180, 180, 196, 196, 218, 218, 222, 222, 229, 229, 249, 249, 256, 256, 275, 275, 276, 276, 329, 329, 355, 355, 387, 387, 390, 390, 409, 409, 452, 452, 461, 461, 474, 474, 501, 501, 536, 536, 578, 578, 601, 601], "q = (1/2, 1/2, 1/2)": [51, 51, 53, 53, 68, 68, 80, 80, 80, 80, 128, 128, 131, 131, 139, 139, 145, 145, 153, 153, 178, 178, 186, 186, 199, 199, 233, 233, 236, 236, 246, 246, 290, 290, 302, 302, 321, 321, 354, 354, 372, 372, 380, 380, 398, 398, 461, 461, 468, 468, 489, 489, 530, 530, 543, 543, 549, 549, 600, 600], "q = (1/2, 1/2, 0)": [52, 52, 56, 56, 77, 77, 79, 79, 90, 90, 103, 103, 133, 133, 137, 137, 149, 149, 165, 165, 173, 173, 195, 195, 198, 198, 218, 218, 248, 248, 250, 250, 272, 272, 289, 289, 334, 334, 343, 343, 374, 374, 392, 392, 417, 417, 456, 456, 479, 479, 488, 488, 501, 501, 525, 525, 573, 573, 605, 605], "q = (0, 1/2, 1/2)": [52, 52, 54, 54, 68, 68, 81, 81, 89, 89, 102, 102, 133, 133, 158, 158, 168, 168, 169, 169, 187, 187, 189, 189, 217, 217, 219, 219, 236, 236, 251, 251, 278, 278, 281, 281, 334, 334, 356, 356, 375, 375, 390, 390, 419, 419, 458, 458, 463, 463, 485, 485, 492, 492, 516, 516, 586, 586, 605, 605]}, "dispersion_cm-1": {"(ζ, 0, 0)": {"ζ = 0": [0, 0, 0, 59, 68, 73, 74, 77, 79, 93, 109, 110, 127, 131, 139, 139, 146, 157, 174, 184, 203, 204, 212, 216, 222, 226, 236, 251, 252, 256, 259, 260, 269, 274, 278, 287, 323, 325, 335, 346, 380, 382, 394, 397, 398, 421, 441, 442, 450, 473, 490, 491, 516, 518, 533, 541, 541, 577, 594, 595], "ζ = 1/4*": [39, 40, 54, 57, 72, 73, 78, 81, 86, 88, 91, 100, 120, 139, 145, 147, 151, 163, 168, 173, 188, 193, 198, 207, 212, 218, 237, 237, 243, 246, 256, 258, 262, 265, 286, 286, 312, 327, 346, 363, 370, 375, 394, 401, 411, 419, 439, 444, 457, 478, 482, 498, 510, 512, 530, 533, 563, 582, 597, 599], "ζ = 1/2": [45, 46, 47, 66, 71, 77, 78, 80, 85, 86, 88, 91, 142, 142, 146, 159, 164, 168, 173, 177, 180, 182, 188, 191, 206, 216, 221, 223, 241, 242, 253, 260, 260, 265, 269, 273, 320, 322, 340, 362, 364, 392, 394, 407, 422, 424, 429, 459, 459, 462, 481, 488, 493, 526, 530, 537, 570, 590, 599, 602]}, "(0, ζ, 0)": {"ζ = 0": [0, 0, 0, 52, 60, 68, 73, 77, 77, 79, 109, 110, 127, 136, 138, 140, 144, 155, 174, 180, 198, 211, 212, 216, 218, 226, 226, 236, 251, 252, 259, 259, 269, 274, 286, 320, 325, 335, 343, 369, 374, 380, 382, 397, 398, 417, 421, 441, 447, 454, 490, 491, 497, 530, 533, 541, 543, 594, 595, 597], "ζ = 1/4*": [27, 32, 53, 65, 67, 68, 72, 76, 78, 84, 104, 104, 107, 141, 146, 148, 153, 156, 175, 179, 192, 197, 201, 206, 215, 216, 219, 226, 239, 246, 250, 262, 281, 284, 290, 307, 330, 330, 354, 367, 368, 385, 385, 396, 405, 413, 428, 439, 444, 475, 475, 497, 498, 530, 534, 534, 556, 589, 598, 600], "ζ = 1/2": [46, 46, 51, 51, 70, 70, 80, 80, 90, 90, 102, 102, 124, 124, 155, 155, 164, 164, 168, 168, 182, 182, 193, 193, 211, 211, 221, 221, 232, 232, 251, 251, 291, 291, 293, 293, 331, 331, 362, 362, 374, 374, 393, 393, 412, 412, 442, 442, 449, 449, 497, 497, 506, 506, 536, 536, 575, 575, 601, 601]}, "(0, 0, ζ)": {"ζ = 0": [0, 0, 0, 59, 68, 73, 75, 77, 79, 109, 110, 127, 131, 138, 139, 139, 146, 149, 174, 177, 201, 203, 212, 216, 226, 226, 236, 248, 251, 258, 259, 260, 269, 274, 287, 291, 323, 325, 335, 354, 380, 382, 394, 397, 398, 421, 440, 441, 450, 456, 490, 491, 500, 516, 540, 541, 541, 584, 594, 595], "ζ = 1/4*": [29, 30, 51, 57, 62, 72, 75, 78, 86, 99, 104, 118, 133, 136, 138, 139, 156, 157, 178, 179, 198, 198, 211, 220, 222, 229, 232, 239, 248, 254, 258, 260, 269, 277, 280, 282, 320, 332, 347, 354, 383, 385, 391, 395, 402, 416, 442, 446, 453, 464, 483, 490, 499, 500, 536, 539, 561, 584, 597, 598], "ζ = 1/2": [51, 51, 54, 54, 62, 62, 81, 81, 97, 97, 102, 102, 133, 133, 137, 137, 166, 166, 180, 180, 196, 196, 218, 218, 222, 222, 229, 229, 249, 249, 256, 256, 275, 275, 276, 276, 329, 329, 355, 355, 387, 387, 390, 390, 409, 409, 452, 452, 461, 461, 474, 474, 501, 501, 536, 536, 578, 578, 601, 601]}}, "density_of_states": {"bin_width_cm-1": 40, "percent_of_modes": [1, 12, 8, 8, 11, 9, 8, 4, 6, 7, 5, 6, 6, 4, 4, 2]}, "mean_frequency_cm-1": 280, "mean_frequency_by_element_cm-1": {"Bi": 99, "Fe": 186, "Sn": 207, "O": 368}, "debye_temperature_of_the_mean_frequency_K": 537, "widest_gap_cm-1": 0, "zero_point_energy_meV_per_atom": 52.0, "vibrational_free_energy_meV_per_atom": {"50 K": 52, "100 K": 49, "200 K": 36, "298 K": 14, "600 K": -92, "1000 K": -290}, "vibrational_entropy_J_per_K_mol_atoms": {"50 K": 2.7, "100 K": 7.8, "200 K": 17.5, "298 K": 25.2, "600 K": 41.0, "1000 K": 53.4}, "isochoric_heat_capacity_J_per_K_mol_atoms": {"50 K": 4.8, "100 K": 10.4, "200 K": 17.6, "298 K": 20.8, "600 K": 23.8, "1000 K": 24.5}, "isochoric_specific_heat_at_298_K_J_per_g_K": 0.303, "mean_on_site_force_constant_N_per_m": {"Bi": 179, "Fe": 129, "Sn": 390, "O": 146}, "rms_displacement_along_one_axis_at_298_K_Å": {"Bi": 0.085, "Fe": 0.081, "Sn": 0.064, "O": 0.093}, "rms_displacement_along_one_axis_at_0_K_Å": {"Bi": 0.033, "Fe": 0.043, "Sn": 0.031, "O": 0.06}, "rms_displacement_by_axis_at_298_K_Å": {"Bi": {"a": 0.077, "b": 0.079, "c": 0.092}, "Fe": {"a": 0.084, "b": 0.084, "c": 0.084}, "Sn": {"a": 0.065, "b": 0.065, "c": 0.063}, "O": {"a": 0.09, "b": 0.094, "c": 0.094}}}, "structure": {"cell": {"a": 5.539, "b": 6.016, "c": 9.507, "beta": 124.6}, "sites": [["Bi", "4e", 0.2384, 0.0469, 0.7502], ["Fe", "2a", 0, 0, 0], ["Sn", "2d", 0.5, 0, 0.5], ["O", "4e", 0.1348, 0.1723, 0.453], ["O", "4e", 0.279, 0.7004, 0.4451], ["O", "4e", 0.3681, 0.0389, 0.2476]], "relaxed_in": "r²SCAN+U (U = 2.5 eV on Fe)", "starting_structure": "a calculated one from the Alexandria database"}, "ground_state": {"method": "r²SCAN+U", "program": "dft", "energy_above_hull_meV_per_atom": 63, "magnetic_order": "antiferromagnetic"}, "notes_on_the_results": {"notes": ["The zone's boundary is listed only where a wave doubles the cell. The softest mode there has 85% of its kinetic energy on Bi and 13% on O. O moves furthest.", "The spectrum has no gap wider than 6 cm⁻¹.", "The forces are those of its calculated antiferromagnetic order at 0 K."]}, "run_times": {"this_property": ["r²SCAN+U single point, 145 runs (spin-polarised): from 18 s (20 atoms, 64 k-points) to 4.2 min (40 atoms, 32 k-points) on 16 vCPUs, summing to 4.3 h.", "PBEsol+U single point, 4 runs (20 atoms, spin-polarised): from 15 s (24 k-points, light settings) to 30 s (36 k-points) on 4 vCPUs (Intel Xeon), summing to 88 s.", "PBEsol+U single point (20 atoms, 160 k-points, spin-polarised): 36 s on 16 vCPUs (Intel Xeon).", "PBEsol+U search for the lowest filling of the orbitals, 2 runs (20 atoms, 12 k-points, spin-polarised, light settings): 21 to 33 s each on 4 vCPUs (Intel Xeon).", "PBEsol+U relaxation (20 atoms, 36 k-points, spin-polarised, 7 steps): 20 s on 16 vCPUs (Intel Xeon).", "PBEsol+U single point with band energies, 4 runs (20 atoms, 160 k-points, spin-polarised): from 27 s (bands at 97 k-points) to 61 s (bands at 90 k-points) on 16 vCPUs, summing to 2.5 min.", "PBEsol+U DFPT permittivity and Born charges with their ground state (20 atoms, 60 k-points, further k-points of its own for the field's response, spin-polarised): 9.5 min on 16 vCPUs (Intel Xeon).", "phonopy, phonon spectrum and thermal properties from given force constants (20 atoms): 7 s on 4 vCPUs (AMD EPYC).", "phonopy, phonon density of states from given force constants (20 atoms): 3 s on 4 vCPUs (AMD EPYC).", "phonopy, phonon dispersion from given force constants (20 atoms): 2 s on 4 vCPUs (AMD EPYC).", "Together these used 73 vCPU-hours."]}}